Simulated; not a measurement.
{"series": "N on Ge in Si₃Ge", "what_changes": "the dopant's concentration, and with it the shape of its ordered array", "about": "These values are gathered from the members' own records, and the series may have further members that aren't given here. A pair of members is compared in the methods that have both. The methods disagree on it if two put it in opposite orders, each by more than any stated margin, and it's otherwise too close to tell if one is within that margin. Signs are counted likewise. A percentage is null where the mean size is within the margin. Agreement between methods doesn't show that they're right.", "quantities": [{"quantity": "free electrons for each dopant, with holes negative", "methods_and_checks": ["Plane-wave PAW calculations in VASP 6.6.1 (our patched build) of ordered supercells with the undoped lattice, on r²SCAN's structures (with rVV10 in a layered host), with no spin–orbit coupling. Our own script unfolds their bands onto the host's."], "members": [{"member": "1.56% of the Ge sites (1.9×10²⁰ cm⁻³)", "note": "It lowers its site's symmetry to the point group m. Another site or form lies close, and the other methods might prefer it. In r²SCAN, TASK and LAK it has a moment. In r²SCAN, TASK and LAK other states lie between the host's edges, so the cell's own gap is narrower.", "r²SCAN": 0.0, "TASK": 0.0, "LAK": 0.0}, {"member": "2.08% of the Ge sites (2.5×10²⁰ cm⁻³)", "note": "It lowers its site's symmetry to the point group m. Another site or form lies close, and the other methods might prefer it. In r²SCAN, TASK and LAK it has a moment. In r²SCAN, TASK and LAK other states lie between the host's edges, so the cell's own gap is narrower.", "r²SCAN": 0.0, "TASK": 0.0, "LAK": 0.0}, {"member": "3.12% of the Ge sites (3.8×10²⁰ cm⁻³)", "note": "It lowers its site's symmetry to the point group m. Another site or form lies close, and the other methods might prefer it. In r²SCAN, TASK and LAK it has a moment. In r²SCAN, TASK and LAK a band edge isn't well defined.", "r²SCAN": 0.0, "TASK": 0.0, "LAK": 0.0}, {"member": "6.25% of the Ge sites (7.5×10²⁰ cm⁻³)", "note": "It lowers its site's symmetry to the point group m. Another site or form lies close, and the other methods might prefer it. In HSE06, r²SCAN, TASK and LAK it has a moment. In HSE06, r²SCAN, TASK and LAK other states lie between the host's edges, so the cell's own gap is narrower.", "HSE06": 0.0, "r²SCAN": 0.0, "TASK": 0.0, "LAK": 0.0}, {"member": "12.5% of the Ge sites (1.5×10²¹ cm⁻³)", "note": "It lowers its site's symmetry to the point group m. Another site or form lies close, and the other methods might prefer it. In HSE06, r²SCAN, TASK and LAK it has a moment. In HSE06 and r²SCAN a band edge isn't well defined. In TASK and LAK other states lie between the host's edges, so the cell's own gap is narrower.", "HSE06": 0.0, "r²SCAN": 0.0, "TASK": 0.0, "LAK": 0.0}], "agreement": {"margin": 0.15, "all methods": {"on_each_member's_sign": {"agree": 0, "disagree": 0, "too_close_to_tell": 5}, "on_each_pair's_order": {"agree": 0, "disagree": 0, "too_close_to_tell": 10}}, "TASK against r²SCAN": {"on_each_member's_sign": {"agree": 0, "disagree": 0, "too_close_to_tell": 5}, "on_each_pair's_order": {"agree": 0, "disagree": 0, "too_close_to_tell": 10}, "mean_difference": 0.0, "mean_absolute_difference_as_percent_of_the_mean_size": null, "mean_absolute_difference_in_changes_between_members_as_percent_of_their_mean_size": null}, "LAK against r²SCAN": {"on_each_member's_sign": {"agree": 0, "disagree": 0, "too_close_to_tell": 5}, "on_each_pair's_order": {"agree": 0, "disagree": 0, "too_close_to_tell": 10}, "mean_difference": 0.0, "mean_absolute_difference_as_percent_of_the_mean_size": null, "mean_absolute_difference_in_changes_between_members_as_percent_of_their_mean_size": null}, "HSE06 against r²SCAN": {"on_each_member's_sign": {"agree": 0, "disagree": 0, "too_close_to_tell": 2}, "on_each_pair's_order": {"agree": 0, "disagree": 0, "too_close_to_tell": 1}, "mean_difference": 0.0, "mean_absolute_difference_as_percent_of_the_mean_size": null, "mean_absolute_difference_in_changes_between_members_as_percent_of_their_mean_size": null}}}, {"quantity": "the gap between the cell's own filled and empty bands, at the undoped lattice, in eV", "methods_and_checks": ["Plane-wave PAW calculations in VASP 6.6.1 (our patched build) of ordered supercells with the undoped lattice, on r²SCAN's structures (with rVV10 in a layered host), with no spin–orbit coupling. Our own script unfolds their bands onto the host's. It's over the k-points that were run, and counts the dopant's own bands. It's negative where they overlap, and isn't given where the carriers are clearly free or a band is partly filled."], "members": [{"member": "1.56% of the Ge sites (1.9×10²⁰ cm⁻³)", "note": "It lowers its site's symmetry to the point group m. Another site or form lies close, and the other methods might prefer it. In r²SCAN, TASK and LAK it has a moment. In r²SCAN, TASK and LAK other states lie between the host's edges, so the cell's own gap is narrower.", "r²SCAN": 0.469, "TASK": 0.67, "LAK": 0.824}, {"member": "2.08% of the Ge sites (2.5×10²⁰ cm⁻³)", "note": "It lowers its site's symmetry to the point group m. Another site or form lies close, and the other methods might prefer it. In r²SCAN, TASK and LAK it has a moment. In r²SCAN, TASK and LAK other states lie between the host's edges, so the cell's own gap is narrower.", "r²SCAN": 0.447, "TASK": 0.649, "LAK": 0.797}, {"member": "3.12% of the Ge sites (3.8×10²⁰ cm⁻³)", "note": "It lowers its site's symmetry to the point group m. Another site or form lies close, and the other methods might prefer it. In r²SCAN, TASK and LAK it has a moment. In r²SCAN, TASK and LAK a band edge isn't well defined.", "r²SCAN": 0.278, "TASK": 0.513, "LAK": 0.62}, {"member": "6.25% of the Ge sites (7.5×10²⁰ cm⁻³)", "note": "It lowers its site's symmetry to the point group m. Another site or form lies close, and the other methods might prefer it. In HSE06, r²SCAN, TASK and LAK it has a moment. In HSE06, r²SCAN, TASK and LAK other states lie between the host's edges, so the cell's own gap is narrower.", "HSE06": 0.676, "r²SCAN": 0.363, "TASK": 0.548, "LAK": 0.696}, {"member": "12.5% of the Ge sites (1.5×10²¹ cm⁻³)", "note": "It lowers its site's symmetry to the point group m. Another site or form lies close, and the other methods might prefer it. In HSE06, r²SCAN, TASK and LAK it has a moment. In HSE06 and r²SCAN a band edge isn't well defined. In TASK and LAK other states lie between the host's edges, so the cell's own gap is narrower.", "HSE06": 0.496, "r²SCAN": 0.211, "TASK": 0.385, "LAK": 0.499}], "agreement": {"margin": 0.01, "all methods": {"on_each_member's_sign": {"agree": 5, "disagree": 0}, "on_each_pair's_order": {"agree": 10, "disagree": 0}}, "TASK against r²SCAN": {"on_each_member's_sign": {"agree": 5, "disagree": 0}, "on_each_pair's_order": {"agree": 10, "disagree": 0}, "mean_difference": 0.199, "mean_absolute_difference_as_percent_of_the_mean_size": 56.4, "mean_absolute_difference_in_changes_between_members_as_percent_of_their_mean_size": 20.3}, "LAK against r²SCAN": {"on_each_member's_sign": {"agree": 5, "disagree": 0}, "on_each_pair's_order": {"agree": 10, "disagree": 0}, "mean_difference": 0.334, "mean_absolute_difference_as_percent_of_the_mean_size": 94.3, "mean_absolute_difference_in_changes_between_members_as_percent_of_their_mean_size": 22.0}, "HSE06 against r²SCAN": {"on_each_member's_sign": {"agree": 2, "disagree": 0}, "on_each_pair's_order": {"agree": 1, "disagree": 0}, "mean_difference": 0.299, "mean_absolute_difference_as_percent_of_the_mean_size": 104.2, "mean_absolute_difference_in_changes_between_members_as_percent_of_their_mean_size": 18.4}}}, {"quantity": "the change in the gap between the host's band edges, at the undoped lattice, in eV", "methods_and_checks": ["Plane-wave PAW calculations in VASP 6.6.1 (our patched build) of ordered supercells with the undoped lattice, on r²SCAN's structures (with rVV10 in a layered host), with no spin–orbit coupling. Our own script unfolds their bands onto the host's. None of these functionals has the carriers' dynamical screening, which narrows a real doped crystal's gap, and only the hybrid has part of their exchange. The gap's narrowing by carriers missed our check: for Si in β-Ga₂O₃ and Zn in GaAs, HSE06 gave only about 12% of that inferred from measurements, and the meta-GGAs about 5%. For 11 isovalent dopants in tetrahedral hosts and In₂O₃, HSE06's change of gap, with the lattice free, always had the measured sign, and a median error of 0.02 eV, or 18% (15 to 34% in the meta-GGAs). It missed our check on the differences between one host's dopants. The array's shape matters. For 147 dopants in two shapes of cell, scaled to one concentration, r²SCAN's change of gap differed by a median of 0.012 eV (28% of it), and for one in ten by over 0.04 eV, or more than its own size. The edges are the host's own, at Γ and at M, and each is the mean of any states that the dopant splits, at one k-point of the cell. Its own states, a split-off one or another valley may lie further into the gap."], "members": [{"member": "1.56% of the Ge sites (1.9×10²⁰ cm⁻³)", "note": "It lowers its site's symmetry to the point group m. Another site or form lies close, and the other methods might prefer it. In r²SCAN, TASK and LAK it has a moment. In r²SCAN, TASK and LAK other states lie between the host's edges, so the cell's own gap is narrower.", "r²SCAN": -0.003, "TASK": -0.002, "LAK": -0.013}, {"member": "2.08% of the Ge sites (2.5×10²⁰ cm⁻³)", "note": "It lowers its site's symmetry to the point group m. Another site or form lies close, and the other methods might prefer it. In r²SCAN, TASK and LAK it has a moment. In r²SCAN, TASK and LAK other states lie between the host's edges, so the cell's own gap is narrower.", "r²SCAN": -0.01, "TASK": -0.006, "LAK": -0.022}, {"member": "3.12% of the Ge sites (3.8×10²⁰ cm⁻³)", "note": "It lowers its site's symmetry to the point group m. Another site or form lies close, and the other methods might prefer it. In r²SCAN, TASK and LAK it has a moment. In r²SCAN, TASK and LAK a band edge isn't well defined."}, {"member": "6.25% of the Ge sites (7.5×10²⁰ cm⁻³)", "note": "It lowers its site's symmetry to the point group m. Another site or form lies close, and the other methods might prefer it. In HSE06, r²SCAN, TASK and LAK it has a moment. In HSE06, r²SCAN, TASK and LAK other states lie between the host's edges, so the cell's own gap is narrower.", "HSE06": 0.039, "r²SCAN": 0.056, "TASK": 0.06, "LAK": 0.026}, {"member": "12.5% of the Ge sites (1.5×10²¹ cm⁻³)", "note": "It lowers its site's symmetry to the point group m. Another site or form lies close, and the other methods might prefer it. In HSE06, r²SCAN, TASK and LAK it has a moment. In HSE06 and r²SCAN a band edge isn't well defined. In TASK and LAK other states lie between the host's edges, so the cell's own gap is narrower.", "TASK": 0.034, "LAK": -0.034}], "agreement": {"margin": 0.01, "all methods": {"on_each_member's_sign": {"agree": 1, "disagree": 1, "too_close_to_tell": 2}, "on_each_pair's_order": {"agree": 3, "disagree": 2, "too_close_to_tell": 1}}, "LAK against TASK": {"on_each_member's_sign": {"agree": 1, "disagree": 1, "too_close_to_tell": 2}, "on_each_pair's_order": {"agree": 3, "disagree": 2, "too_close_to_tell": 1}, "mean_difference": -0.0323, "mean_absolute_difference_as_percent_of_the_mean_size": 126.5, "mean_absolute_difference_in_changes_between_members_as_percent_of_their_mean_size": 80.8}, "r²SCAN against TASK": {"on_each_member's_sign": {"agree": 1, "disagree": 0, "too_close_to_tell": 2}, "on_each_pair's_order": {"agree": 2, "disagree": 0, "too_close_to_tell": 1}, "mean_difference": -0.003, "mean_absolute_difference_as_percent_of_the_mean_size": 13.2, "mean_absolute_difference_in_changes_between_members_as_percent_of_their_mean_size": 4.5}}}, {"quantity": "the change in the gap once the lattice is free, in eV", "methods_and_checks": ["Plane-wave PAW calculations in VASP 6.6.1 (our patched build) of ordered supercells with the undoped lattice, on r²SCAN's structures (with rVV10 in a layered host), with no spin–orbit coupling. Our own script unfolds their bands onto the host's. None of these functionals has the carriers' dynamical screening, which narrows a real doped crystal's gap, and only the hybrid has part of their exchange. The gap's narrowing by carriers missed our check: for Si in β-Ga₂O₃ and Zn in GaAs, HSE06 gave only about 12% of that inferred from measurements, and the meta-GGAs about 5%. For 11 isovalent dopants in tetrahedral hosts and In₂O₃, HSE06's change of gap, with the lattice free, always had the measured sign, and a median error of 0.02 eV, or 18% (15 to 34% in the meta-GGAs). It missed our check on the differences between one host's dopants. The array's shape matters. For 147 dopants in two shapes of cell, scaled to one concentration, r²SCAN's change of gap differed by a median of 0.012 eV (28% of it), and for one in ten by over 0.04 eV, or more than its own size. The edges are the host's own, at Γ and at M, and each is the mean of any states that the dopant splits, at one k-point of the cell. Its own states, a split-off one or another valley may lie further into the gap. To that is added the undoped host's change of gap, in r²SCAN, under the strain that would free the doped cell."], "members": [{"member": "1.56% of the Ge sites (1.9×10²⁰ cm⁻³)", "note": "It lowers its site's symmetry to the point group m. Another site or form lies close, and the other methods might prefer it. In r²SCAN, TASK and LAK it has a moment. In r²SCAN, TASK and LAK other states lie between the host's edges, so the cell's own gap is narrower.", "r²SCAN": -0.012, "TASK": -0.011, "LAK": -0.022}, {"member": "2.08% of the Ge sites (2.5×10²⁰ cm⁻³)", "note": "It lowers its site's symmetry to the point group m. Another site or form lies close, and the other methods might prefer it. In r²SCAN, TASK and LAK it has a moment. In r²SCAN, TASK and LAK other states lie between the host's edges, so the cell's own gap is narrower.", "r²SCAN": -0.02, "TASK": -0.017, "LAK": -0.033}, {"member": "3.12% of the Ge sites (3.8×10²⁰ cm⁻³)", "note": "It lowers its site's symmetry to the point group m. Another site or form lies close, and the other methods might prefer it. In r²SCAN, TASK and LAK it has a moment. In r²SCAN, TASK and LAK a band edge isn't well defined."}, {"member": "6.25% of the Ge sites (7.5×10²⁰ cm⁻³)", "note": "It lowers its site's symmetry to the point group m. Another site or form lies close, and the other methods might prefer it. In HSE06, r²SCAN, TASK and LAK it has a moment. In HSE06, r²SCAN, TASK and LAK other states lie between the host's edges, so the cell's own gap is narrower.", "HSE06": 0.008, "r²SCAN": 0.025, "TASK": 0.029, "LAK": -0.006}, {"member": "12.5% of the Ge sites (1.5×10²¹ cm⁻³)", "note": "It lowers its site's symmetry to the point group m. Another site or form lies close, and the other methods might prefer it. In HSE06, r²SCAN, TASK and LAK it has a moment. In HSE06 and r²SCAN a band edge isn't well defined. In TASK and LAK other states lie between the host's edges, so the cell's own gap is narrower.", "TASK": -0.033, "LAK": -0.101}], "agreement": {"margin": 0.01, "all methods": {"on_each_member's_sign": {"agree": 3, "disagree": 0, "too_close_to_tell": 1}, "on_each_pair's_order": {"agree": 5, "disagree": 0, "too_close_to_tell": 1}}, "LAK against TASK": {"on_each_member's_sign": {"agree": 3, "disagree": 0, "too_close_to_tell": 1}, "on_each_pair's_order": {"agree": 5, "disagree": 0, "too_close_to_tell": 1}, "mean_difference": -0.0325, "mean_absolute_difference_as_percent_of_the_mean_size": 144.4, "mean_absolute_difference_in_changes_between_members_as_percent_of_their_mean_size": 99.0}, "r²SCAN against TASK": {"on_each_member's_sign": {"agree": 3, "disagree": 0}, "on_each_pair's_order": {"agree": 2, "disagree": 0, "too_close_to_tell": 1}, "mean_difference": -0.00267, "mean_absolute_difference_as_percent_of_the_mean_size": 14.0, "mean_absolute_difference_in_changes_between_members_as_percent_of_their_mean_size": 6.5}}}, {"quantity": "the lattice's mean linear strain over the dopants' density, in Å³", "methods_and_checks": ["r²SCAN in VASP 6.6.1 (our patched build): the stress of an ordered supercell, relaxed at the undoped lattice, over the host's stiffness. Against measured lattices, for 17 dopants in Si, Ge, diamond, GaAs, GaSb and two oxides, the median error in the strain over the dopants' density was 0.25 Å³, or 9%, with every sign right, which passed our check. In those oxides, Nb's in SrTiO₃ was 1% too large, and Sn's in In₂O₃ 37% too small. It has no layered host."], "members": [{"member": "1.56% of the Ge sites (1.9×10²⁰ cm⁻³)", "note": "It lowers its site's symmetry to the point group m. Another site or form lies close, and the other methods might prefer it. In r²SCAN, TASK and LAK it has a moment. In r²SCAN, TASK and LAK other states lie between the host's edges, so the cell's own gap is narrower.", "r²SCAN": -7.04}, {"member": "2.08% of the Ge sites (2.5×10²⁰ cm⁻³)", "note": "It lowers its site's symmetry to the point group m. Another site or form lies close, and the other methods might prefer it. In r²SCAN, TASK and LAK it has a moment. In r²SCAN, TASK and LAK other states lie between the host's edges, so the cell's own gap is narrower.", "r²SCAN": -6.96}, {"member": "3.12% of the Ge sites (3.8×10²⁰ cm⁻³)", "note": "It lowers its site's symmetry to the point group m. Another site or form lies close, and the other methods might prefer it. In r²SCAN, TASK and LAK it has a moment. In r²SCAN, TASK and LAK a band edge isn't well defined.", "r²SCAN": -6.68}, {"member": "6.25% of the Ge sites (7.5×10²⁰ cm⁻³)", "note": "It lowers its site's symmetry to the point group m. Another site or form lies close, and the other methods might prefer it. In HSE06, r²SCAN, TASK and LAK it has a moment. In HSE06, r²SCAN, TASK and LAK other states lie between the host's edges, so the cell's own gap is narrower.", "r²SCAN": -6.93}, {"member": "12.5% of the Ge sites (1.5×10²¹ cm⁻³)", "note": "It lowers its site's symmetry to the point group m. Another site or form lies close, and the other methods might prefer it. In HSE06, r²SCAN, TASK and LAK it has a moment. In HSE06 and r²SCAN a band edge isn't well defined. In TASK and LAK other states lie between the host's edges, so the cell's own gap is narrower.", "r²SCAN": -6.8}]}]}